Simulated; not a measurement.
{"formula": "Mn2GeO4", "space_group": "Pnma", "property": "Bader charges", "method": {"name": "r²SCAN+U (U = 1.7 eV on Mn), with Bader's analysis of the density", "program": "our DFT code", "known_error": "In our tests on over 100 crystals, our DFT code's and VASP's mean charges of an element differed by 0.01 e in the median, and by about 0.3 e at most, in perchlorates, where our DFT code's match a calculation with all the electrons."}, "notes": ["A Bader charge is not an oxidation state: in a salt it's usually smaller, and in an alloy it also counts how the atoms share the space.", "Our own script averages the atoms' charges, and gives any maximum of the density on a bond between two like atoms of a non-metal or metalloid to those atoms.", "The remaining notes are on the crystal's structure and ground state.", "In our tests on oxides of divalent Mn or Ni, the gap in r²SCAN with a U was mostly too narrow, by up to 1.8 eV.", "r²SCAN+U can choose the wrong magnetic order, or give one to a crystal that really has none."], "structure": {"cell": {"a": 10.704, "b": 6.311, "c": 5.067}, "sites": [["Mn", "4a", 0, 0, 0], ["Mn", "4c", 0.2201, 0.25, 0.489], ["Ge", "4c", 0.4031, 0.25, 0.9341], ["O", "4c", 0.0537, 0.25, 0.7198], ["O", "4c", 0.4064, 0.25, 0.2775], ["O", "8d", 0.1652, 0.5295, 0.2743]], "relaxed_in": "r²SCAN+U (U = 1.7 eV on Mn)", "starting_structure": "a calculated one from the Materials Project"}, "values": {"mean_charges_e": {"Mn": 1.55, "Ge": 2.39, "O": -1.37}, "mean_basin_volumes_Å3": {"Mn": 10.4, "Ge": 8.1, "O": 14.2}}, "ground_state": {"method": "r²SCAN+U", "program": "our DFT code", "energy_above_hull_meV_per_atom": 0, "magnetic_order": "antiferromagnetic"}, "run_times": {"this_property": ["Our DFT code, r²SCAN+U single point with Bader charges (28 atoms, 120 k-points, spin-polarised): 46 s on 16 vCPUs (AMD EPYC)."]}}